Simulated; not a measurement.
{"formula": "Ca3Sn2Si4O14", "space_group": "C2/c", "property": "Mössbauer parameters", "of": {"nucleus": "119Sn"}, "method": {"name": "r²SCAN", "program": "dft", "known_error": "In our tests its isomer shifts missed 27 measured ones by 0.12 mm/s on average, and its splittings were typically a quarter off, and too large for tin(II)."}, "notes": ["The parameters are for atoms at rest. Velocities are for the γ ray of 23.87 keV. The splitting has the sign of eQVzz, for the excited level's tabulated quadrupole moment Q of −132 mb (Stone, IAEA, INDC(NDS)-0833, 2021). A site's number counts its element's sites in the structure's order.", "The isomer shift is against CaSnO₃ or SnO₂, from the density at the nucleus by a straight line that is fitted to the measured shifts of 27 sites. How well it ranks similar crystals hasn't been tested.", "Spin–orbit coupling is left out, which can move the gradients at and beside Sn. In our tests it moved some heavy elements' by next to nothing, and Bi's in Bi₂Se₃ by over half.", "Where the asymmetry is near 1, the signs and Vzz's axis say little.", "The remaining notes are on the crystal's structure and ground state.", "The gap in r²SCAN is typically 20 to 30% too narrow, by our tests."], "caution": "The crystal's structure or ground state is in some doubt; see the notes after the results.", "structure": {"cell": {"a": 16.201, "b": 7.457, "c": 11.415, "beta": 119.66}, "sites": [["Ca", "4e", 0, 0.3343, 0.25], ["Ca", "8f", 0.2357, 0.0171, 0.5068], ["Sn", "4a", 0, 0, 0], ["Sn", "4e", 0, 0.8069, 0.25], ["Si", "8f", 0.1262, 0.3859, 0.0812], ["Si", "8f", 0.1947, 0.2664, 0.7078], ["O", "8f", 0.0495, 0.253, 0.0849], ["O", "8f", 0.071, 0.0065, 0.397], ["O", "8f", 0.1057, 0.4835, 0.9453], ["O", "8f", 0.1125, 0.1174, 0.6701], ["O", "8f", 0.1518, 0.468, 0.705], ["O", "8f", 0.2287, 0.2709, 0.128], ["O", "8f", 0.2498, 0.2641, 0.6254]], "relaxed_in": "r²SCAN", "starting_structure": "a calculated one from the Materials Project"}, "values": {"sites": {"Sn1": {"isomer_shift_mm_per_s": 0.05, "quadrupole_splitting_mm_per_s": 1.27, "Vzz_1e21_V_per_m2": -15.3, "asymmetry": 0.15, "Vzz_axis": "towards a neighbouring O"}, "Sn2": {"isomer_shift_mm_per_s": 3.38, "quadrupole_splitting_mm_per_s": 2.63, "Vzz_1e21_V_per_m2": -28.1, "asymmetry": 0.9, "Vzz_axis": "along b"}}, "mean_isomer_shift_mm_per_s": 1.72}, "ground_state": {"method": "r²SCAN", "program": "dft", "energy_above_hull_meV_per_atom": 75, "magnetic_order": "none"}, "notes_on_the_results": {"notes": ["By Löwdin's projections, Sn1's valence shell holds 0.80 s and 1.45 p electrons, of which the p orbital along the axis of Vzz holds 0.50 electrons, and the two across it 0.48 each on average; Sn2's valence shell holds 1.67 s and 1.37 p electrons, of which the p orbital along the axis of Vzz holds 0.63 electrons, and the two across it 0.37 each on average. These counts move charge from anions to cations, so they compare only between sites with like neighbours, and to about 0.03 electron. In our tests such counts followed large changes of a gradient, but not always those of about 10%. In a few test crystals an s electron was worth about +3.6 mm/s of shift, and a p electron −0.4.", "The remaining notes are on the crystal's structure and ground state.", "Learned potentials relaxed some other structures of this formula and put them higher, and DFT didn't calculate them, so one may still be lower."]}, "run_times": {"this_property": ["r²SCAN single point with electric field gradients (46 atoms, 72 k-points): 38 s on 16 vCPUs (Intel Xeon).", "r²SCAN single point (46 atoms, 72 k-points): 44 s on 16 vCPUs (Intel Xeon).", "Together these used 22 vCPU-minutes."]}}